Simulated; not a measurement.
{"formula": "Ba5SnTe6", "space_group": "C2/m", "property": "infrared spectrum", "method": {"name": "r²SCAN+rVV10, from the harmonic vibrations at Γ and the Born charges, with the response to a field in r²SCAN", "program": "dft", "known_error": "In our tests of r²SCAN on 200 measured infrared and Raman lines of 41 crystals, half of the frequencies were within 1.6% and nine in ten within 7%, soft ones worst, but no intensity was compared with a measurement."}, "notes": ["By symmetry, the optical modes are 7Ag + 8Bg, seen in Raman spectra alone; and 7Au + 11Bu, seen in infrared spectra alone.", "Only a few kinds of bond are examined in naming a mode's motion, so it may also stretch others.", "The lines are at their harmonic, transverse frequencies. Stability away from Γ wasn't calculated. Intensities are areas, averaged over directions and for a mole of the formula as it's written. A relative one has the largest as 100, and is null where symmetry forbids the line. Brackets give the direction of the field that is absorbed. Only the main shares of the kinetic energy are given.", "The values leave out spin–orbit coupling.", "The remaining notes are on the crystal's structure and ground state.", "The gap in r²SCAN+rVV10 is typically 20 to 30% too narrow, by our tests.", "With spin–orbit coupling a gap in r²SCAN+rVV10 is usually too narrow, so it needn't be nearer the real one than the gap without."], "caution": "Some of these results are doubtful; see the notes after them.", "structure": {"cell": {"a": 8.472, "b": 14.67, "c": 8.472, "beta": 109.51}, "sites": [["Ba", "2a", 0, 0, 0], ["Ba", "4g", 0, 0.3315, 0], ["Ba", "4h", 0, 0.1661, 0.5], ["Sn", "2d", 0, 0.5, 0.5], ["Te", "4i", 0.2618, 0, 0.7429], ["Te", "8j", 0.2403, 0.34, 0.7414]], "relaxed_in": "r²SCAN+rVV10", "starting_structure": "a calculated one from the Alexandria database"}, "values": {"infrared_active_lines": 18, "strongest_line_cm-1": 112, "its_intensity_km_per_mol": 286, "total_intensity_km_per_mol": 2160, "highest_polar_longitudinal_frequency_cm-1": 143, "lines": [{"frequency_cm-1": 34, "symmetry": "Bu (⊥ b)", "relative_intensity": 77, "raman_active": false, "kinetic_energy": "Sn 45%, Te 44%"}, {"frequency_cm-1": 37, "symmetry": "Bu (⊥ b)", "relative_intensity": 87, "raman_active": false, "kinetic_energy": "Sn 62%, Te 27%"}, {"frequency_cm-1": 46, "symmetry": "Au (∥ b)", "relative_intensity": 86, "raman_active": false, "kinetic_energy": "Sn 62%, Te 31%"}, {"frequency_cm-1": 55, "symmetry": "Bu (⊥ b)", "relative_intensity": 0, "raman_active": false, "kinetic_energy": "Ba 39%, Te 37%, Sn 24%"}, {"frequency_cm-1": 56, "symmetry": "Bg", "relative_intensity": null, "raman_active": true, "kinetic_energy": "Te 50%, Ba 50%"}, {"frequency_cm-1": 59, "symmetry": "Ag", "relative_intensity": null, "raman_active": true, "kinetic_energy": "Ba 54%, Te 46%"}, {"frequency_cm-1": 60, "symmetry": "Bg", "relative_intensity": null, "raman_active": true, "kinetic_energy": "Ba 52%, Te 48%"}, {"frequency_cm-1": 60, "symmetry": "Au (∥ b)", "relative_intensity": 2, "raman_active": false, "kinetic_energy": "Te 50%, Ba 35%"}, {"frequency_cm-1": 63, "symmetry": "Bu (⊥ b)", "relative_intensity": 18, "raman_active": false, "kinetic_energy": "Te 52%, Ba 25%, Sn 24%"}, {"frequency_cm-1": 65, "symmetry": "Bu (⊥ b)", "relative_intensity": 19, "raman_active": false, "kinetic_energy": "Ba 52%, Te 47%"}, {"frequency_cm-1": 66, "symmetry": "Bg", "relative_intensity": null, "raman_active": true, "kinetic_energy": "Ba 52%, Te 48%"}, {"frequency_cm-1": 74, "symmetry": "Bu (⊥ b)", "relative_intensity": 32, "raman_active": false, "kinetic_energy": "Ba 75%, Te 20%", "motion": "stretches Ba–Te"}, {"frequency_cm-1": 75, "symmetry": "Ag", "relative_intensity": null, "raman_active": true, "kinetic_energy": "Te 94%"}, {"frequency_cm-1": 75, "symmetry": "Au (∥ b)", "relative_intensity": 29, "raman_active": false, "kinetic_energy": "Ba 71%, Te 26%", "motion": "stretches Ba–Te"}, {"frequency_cm-1": 78, "symmetry": "Bg", "relative_intensity": null, "raman_active": true, "kinetic_energy": "Te 71%, Ba 29%"}, {"frequency_cm-1": 82, "symmetry": "Ag", "relative_intensity": null, "raman_active": true, "kinetic_energy": "Te 81%, Ba 19%"}, {"frequency_cm-1": 87, "symmetry": "Au (∥ b)", "relative_intensity": 0, "raman_active": false, "kinetic_energy": "Ba 51%, Te 38%"}, {"frequency_cm-1": 88, "symmetry": "Bu (⊥ b)", "relative_intensity": 13, "raman_active": false, "kinetic_energy": "Ba 77%"}, {"frequency_cm-1": 90, "symmetry": "Ag", "relative_intensity": null, "raman_active": true, "kinetic_energy": "Te 79%, Ba 21%"}, {"frequency_cm-1": 91, "symmetry": "Bg", "relative_intensity": null, "raman_active": true, "kinetic_energy": "Ba 66%, Te 34%"}, {"frequency_cm-1": 94, "symmetry": "Bg", "relative_intensity": null, "raman_active": true, "kinetic_energy": "Te 61%, Ba 39%", "motion": "stretches Ba–Te"}, {"frequency_cm-1": 96, "symmetry": "Au (∥ b)", "relative_intensity": 4, "raman_active": false, "kinetic_energy": "Te 98%"}, {"frequency_cm-1": 96, "symmetry": "Ag", "relative_intensity": null, "raman_active": true, "kinetic_energy": "Te 65%, Ba 35%", "motion": "stretches Ba–Te"}, {"frequency_cm-1": 101, "symmetry": "Bu (⊥ b)", "relative_intensity": 61, "raman_active": false, "kinetic_energy": "Te 61%, Ba 38%", "motion": "stretches Ba–Te"}, {"frequency_cm-1": 107, "symmetry": "Ag", "relative_intensity": null, "raman_active": true, "kinetic_energy": "Te 77%, Ba 23%", "motion": "stretches Ba–Te"}, {"frequency_cm-1": 108, "symmetry": "Au (∥ b)", "relative_intensity": 95, "raman_active": false, "kinetic_energy": "Te 60%, Ba 40%", "motion": "stretches Ba–Te"}, {"frequency_cm-1": 111, "symmetry": "Ag", "relative_intensity": null, "raman_active": true, "kinetic_energy": "Te 57%, Ba 43%", "motion": "stretches Ba–Te"}, {"frequency_cm-1": 111, "symmetry": "Bg", "relative_intensity": null, "raman_active": true, "kinetic_energy": "Ba 61%, Te 39%", "motion": "stretches Ba–Te"}, {"frequency_cm-1": 111, "symmetry": "Bu (⊥ b)", "relative_intensity": 96, "raman_active": false, "kinetic_energy": "Te 51%, Ba 49%", "motion": "stretches Ba–Te"}, {"frequency_cm-1": 112, "symmetry": "Bu (⊥ b)", "relative_intensity": 100, "raman_active": false, "kinetic_energy": "Te 50%, Ba 49%", "motion": "stretches Ba–Te"}, {"frequency_cm-1": 112, "symmetry": "Au (∥ b)", "relative_intensity": 34, "raman_active": false, "kinetic_energy": "Te 49%, Ba 48%", "motion": "stretches Ba–Te"}, {"frequency_cm-1": 115, "symmetry": "Bg", "relative_intensity": null, "raman_active": true, "kinetic_energy": "Ba 52%, Te 48%", "motion": "stretches Ba–Te"}, {"frequency_cm-1": 117, "symmetry": "Bu (⊥ b)", "relative_intensity": 0, "raman_active": false, "kinetic_energy": "Ba 86%"}]}, "ground_state": {"method": "r²SCAN+rVV10", "program": "dft", "energy_above_hull_meV_per_atom": 37, "magnetic_order": "none"}, "notes_on_the_results": {"notes": ["The second strongest line, at 111 cm⁻¹, is 96% as strong as the strongest, so a small error could make them change places.", "The Born charges, as means over directions and each element's atoms, are 2.53 for Ba, 3.93 for Sn and −2.77 for Te. A line's dipole needn't follow from the mean Born charges, since their principal values run from 1.95 to 3.00 for Ba."]}, "run_times": {"this_property": ["r²SCAN+rVV10 finite-difference Γ-point phonons with their ground state (12 atoms, 32 k-points): 2.4 min on 16 vCPUs (Intel Xeon).", "r²SCAN DFPT permittivity and Born charges with their ground state (12 atoms, 32 k-points, further k-points of its own for the field's response): 38 s on 16 vCPUs (AMD EPYC).", "Together these used 49 vCPU-minutes."]}}